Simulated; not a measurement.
{"formula": "Ca4GdO(BO3)3", "space_group": "Cm", "property": "piezoelectric response", "method": {"name": "r²SCAN, from the Berry phases and stresses of strained cells, the Born charges and the vibrations at Γ, at 0 K, with those charges from Berry phases, and with the electronic permittivity in HSE06, in its magnetic order and averaged over that order's domains", "program": "dft", "known_error": "In our tests of r²SCAN on three crystals like wurtzite, d₃₃ was 2 to 20% from the measured one, and a soft crystal's coefficients, or those whose electrons' and atoms' parts largely cancel, can be much further off; none of those tests was on a magnet."}, "notes": ["Perturbation theory here doesn't take r²SCAN with spin, so the electronic permittivity, on which k² and g rest in part, is HSE06's. In our tests HSE06's electronic permittivity was 5% below the measured one in MnO, and 7 to 25% below PBEsol+U's in four oxides.", "The coefficients are the independent ones of one structural domain, in Voigt's notation, with x along a and y in the plane of a and b. e is for a held strain, and d for a free crystal. Both change sign in the inverted crystal.", "The remaining notes are on the crystal's structure and ground state.", "The gap in r²SCAN is typically 20 to 30% too narrow, by our tests.", "r²SCAN can choose the wrong magnetic order, or give one to a crystal that really has none."], "values": {"largest_longitudinal_e_C_per_m2": 0.92, "largest_longitudinal_d_pC_per_N": 7.9, "largest_shear_d_pC_per_N": 14.4, "size_of_hydrostatic_d_pC_per_N": 2.9, "largest_longitudinal_g_mV_m_per_N": 75.0, "largest_thickness_coupling_k2_percent": 4.7, "largest_shear_thickness_coupling_k2_percent": 8.3, "largest_clamped_film_e31f_C_per_m2": 0.69, "largest_harvesting_figure_GPa": 4.9, "e_C_per_m2": {"e11": 0.27, "e12": 0.46, "e13": -0.17, "e15": 0.26, "e24": 0.28, "e26": 0.67, "e31": 0.4, "e32": 0.52, "e33": -0.14, "e35": -0.04}, "d_pC_per_N": {"d11": 1.9, "d12": 3.2, "d13": -3.5, "d15": 6.1, "d24": 7.9, "d26": 12.0, "d31": 2.8, "d32": 3.2, "d33": -3.5, "d35": -0.7}, "elastic_constants_GPa": {"C11": 174, "C12": 69.7, "C13": 84.8, "C22": 179, "C23": 70.8, "C33": 167, "C44": 28.9, "C55": 45.3, "C66": 53.1, "C15": 2.7, "C25": -0.1, "C35": 4.6, "C46": 4.5}}, "structure": {"cell": {"a": 8.077, "b": 15.998, "c": 3.552, "beta": 101.28}, "sites": [["Ca", "4b", 0, 0.1127, 0], ["Ca", "4b", 0.1227, 0.3175, 0.3293], ["Gd", "2a", 0.3592, 0, 0.6728], ["B", "2a", 0.7341, 0, 0.3733], ["B", "4b", 0.3093, 0.1944, 0.7549], ["O", "2a", 0.1855, 0, 0.0924], ["O", "2a", 0.5599, 0, 0.2765], ["O", "4b", 0.1521, 0.1718, 0.5572], ["O", "4b", 0.3201, 0.4253, 0.4214], ["O", "4b", 0.3279, 0.269, 0.9502], ["O", "4b", 0.4472, 0.1429, 0.7527]], "relaxed_in": "r²SCAN", "starting_structure": "a measured one from the Crystallography Open Database"}, "ground_state": {"method": "r²SCAN", "program": "dft", "energy_above_hull_meV_per_atom": 0, "magnetic_order": "antiferromagnetic"}, "notes_on_the_results": {"notes": ["The longitudinal e is largest in size along (x, y, z) = (0.58, 0.76, 0.30), at +0.92 C/m². Of that, −0.21 comes from the electrons with the atoms held, and +1.13 from the atoms' shifts.", "A plate's most nearly longitudinal thickness vibration has a coupling k² of up to 4.7%, with the plate's normal along (x, y, z) = (0.60, 0.74, 0.31). Along it, the static permittivity with the cell held is 11.0, and the stiffness against stretching is 176 GPa. A shear thickness vibration's k² is up to 8.3%, with the normal along b. Its motion is along (x, y, z) = (0.98, 0.00, 0.21), with an e of 0.72 C/m² in size and a stiffness at zero field of 53.8 GPa. The static permittivity along that normal is 11.9.", "In a film that its substrate holds in the plane, the transverse coefficient e₃₁,f, which is the charge on its faces for a stretch in the plane, is up to 0.69 C/m² in size, with the film's normal along (x, y, z) = (0.37, 0.00, 0.93). With that normal, e₃₁,f is +0.69 C/m² for a stretch along (x, y, z) = (0.00, 1.00, 0.00), against +0.37 for one across that. Of the +0.69, −0.27 comes from the electrons with the atoms held, and +0.96 from the atoms' shifts. The harvesting figure e₃₁,f²/ε is up to 4.9 GPa, with the normal along (x, y, z) = (0.35, 0.00, 0.94), where the film's relative permittivity is 10.9.", "In size, the largest longitudinal d is 7.9 pC/N, along (x, y, z) = (0.56, 0.77, 0.30). The largest voltage coefficient g of a plate with electrodes on its faces, which is d over the free crystal's permittivity, both along its normal, is 75.0 mV m/N, along (x, y, z) = (0.62, 0.73, 0.28). The largest shear coefficient of any cut is 14.4 pC/N in size, with the field along b, and the shear in a plane that contains the field. The hydrostatic coefficient, which is the polarisation that an equal pressure on all sides gives, is 2.9 pC/N in size.", "For comparison, the crystal was relaxed again and calculated wholly in PBEsol. Its volume there is 1.3% smaller. Its gap on the k-mesh is then 3.57 eV. That gives a largest longitudinal e of 0.97 C/m² and d of 8.6 pC/N. That relaxation, and any run in PBEsol with phonons or Berry phases, count in this record's times, but not in its values."]}, "run_times": {"this_property": ["r²SCAN finite-difference Γ-point phonons with their ground state (36 atoms, 36 k-points, spin-polarised): 33 min on 16 vCPUs (AMD EPYC).", "r²SCAN single point with Berry-phase polarisation, 122 runs (36 atoms, 36 k-points, spin-polarised): 16 to 92 s each on 16 vCPUs, summing to 77 min.", "HSE06 single point (36 atoms, 8 k-points, spin-polarised): 52 s on 16 vCPUs (AMD EPYC).", "HSE06 DFPT permittivity and Born charges with their ground state (36 atoms, 8 k-points, further k-points of its own for the field's response, spin-polarised): 6.7 min on 32 vCPUs (AMD EPYC).", "PBEsol single point, 2 runs (36 atoms, spin-polarised): 24 s (36 k-points) and 67 s (96 k-points) on 16 vCPUs (AMD EPYC).", "PBEsol relaxation (36 atoms, 36 k-points, spin-polarised, 5 steps): 38 s on 16 vCPUs (AMD EPYC).", "PBEsol single point with band energies, 2 runs (36 atoms, 96 k-points, spin-polarised): 97 s (bands at 29 k-points) and 2.3 min (bands at 117 k-points) on 16 vCPUs (AMD EPYC).", "PBEsol DFPT Γ-point phonons, permittivity and Born charges with their ground state (36 atoms, 36 k-points, further k-points of its own for the field's response, spin-polarised): 17 min on 16 vCPUs (AMD EPYC).", "PBEsol single point with Berry-phase polarisation, 13 runs (36 atoms, 36 k-points, spin-polarised): 15 to 36 s each on 16 vCPUs, summing to 5.6 min.", "Together these used 41 vCPU-hours."]}}